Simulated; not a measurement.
{"formula": "CuMn3O8", "space_group": "R-3m", "property": "magnetic ground state among collinear orders", "method": {"name": "r²SCAN+U+rVV10 (U = 3 eV on Cu and 1.7 eV on Mn)", "program": "dft", "known_error": "On oxides and halides with a U in our tests, it told rightly whether a magnet has a net moment or is an antiferromagnet in 158 of 184, missed measured ordered moments by 0.3 μB on average, and gave an order to 10 of 11 that really have none. Its competing phases and elements may have used one too. Put on one zero, their energies agreed within 0.13 meV per atom in nine of ten, but about one magnetic run in fifty ended in another state."}, "notes": ["The moments are spins alone, and a site's is that within a sphere whose radius is about 0.4 of its atom's shortest bond.", "A label such as O1 counts that element's sites, in the structure's order."], "caution": "Some of these results are doubtful; see the notes after them.", "values": {"magnetic_order": "ferrimagnetic", "kind_of_order_is_decided_in_this_method": false, "net_moment_μB_per_formula_unit": 8.0, "magnetisation_T": 0.75, "site_moments_μB": {"Cu": -0.54, "Mn": 2.67, "O1": -0.05, "O2": -0.09}, "spin_polarisation_at_fermi_level_percent": -67, "whole_band_gap_of_the_insulating_spin_eV": 0.69, "list_of_orders": [{"order": "the ground state's order (spins opposed in all of the Cu–Mn pairs at 2.87 Å, all at 4.66 Å and all at 4.97 Å)", "energy_meV_per_magnetic_atom": -32}, {"order": "spins opposed in all of the Cu–Mn pairs at 2.87 Å, none at 4.66 Å and all at 4.97 Å", "energy_meV_per_magnetic_atom": -29}, {"order": "spins opposed in 2/3 of the Cu–Mn pairs at 2.87 Å, 2/3 at 4.66 Å and 1/3 at 4.97 Å", "energy_meV_per_magnetic_atom": -18.7}, {"order": "spins opposed in 2/3 of the Cu–Mn pairs at 2.87 Å, 2/3 at 4.66 Å and 2/3 at 4.97 Å", "energy_meV_per_magnetic_atom": -17.1}, {"order": "parallel spins (0.7 μB on Cu)", "energy_meV_per_magnetic_atom": 0}]}, "structure": {"cell": {"a": 5.73, "c": 13.105}, "sites": [["Cu", "3a", 0, 0, 0], ["Mn", "9e", 0.5, 0, 0], ["O", "6c", 0, 0, 0.2608], ["O", "18h", 0.1642, 0.8358, 0.5941]], "relaxed_in": "r²SCAN+U+rVV10 (U = 3 eV on Cu and 1.7 eV on Mn)", "starting_structure": "a calculated one from the Alexandria database"}, "ground_state": {"method": "r²SCAN+U+rVV10", "program": "dft", "energy_above_hull_meV_per_atom": 187}, "notes_on_the_results": {"notes": ["By their coarse meshes of k-points, the list's energies can be several meV off.", "The polarisation is averaged over about 0.1 eV, and is negative since it favours the minority spin.", "The magnetic order is undecided, since the lowest states are too close to rank with confidence. One of them has opposed spins and no net moment, and the values are for another. Spins are opposed in all of the Cu–Mn pairs at 2.86 Å and in none of the Mn–Mn pairs at 2.86 Å.", "This is the lowest state found from 20 collinear starts. The list's distances and energies, per Cu or Mn atom, are from rougher runs with fewer k-points, on the structure relaxed from parallel spins. With the two compared states relaxed and with the full k-points, this state lies 32 meV per Cu or Mn atom below parallel spins. The list leaves out further states, from −16.2 up.", "The Cu ions lie on a symmetry axis and, by a rough count from the net moment, may have their d level partly filled, and no run started from a Jahn–Teller distortion that alternates from ion to ion. So r²SCAN+U+rVV10 could have missed a gap that needs such a distortion, or an order of the orbitals or charges.", "The electrons with a U may settle in several states, and this is the lowest that a search found in this cell.", "It is a half-metal, with its gap in the majority spin. The polarisation's average reaches an edge of that gap, so the polarisation isn't a half-metal's 100% in the other spin, and the crystal may only be near one.", "The crystal comes out as a metal with its U, which suits insulators: a U favours moments, and an order of charges or orbitals that would open a gap can be missed."]}}